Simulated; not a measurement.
{"formula": "Li2B3O4F3", "space_group": "P2_12_12_1", "property": "lattice thermal conductivity", "of": {"temperature_K": 600}, "method": {"name": "the phonons' Boltzmann equation with three-phonon, four-phonon and isotope scattering, and wave-like tunnelling between branches, on forces from r²SCAN", "program": "The DFT code, phono3py 4.13 and FourPhonon 1.3, with our own scripts for the force constants", "known_error": "In our tests near 300 K, some in PBEsol, crystals that were too anharmonic for this method or had imaginary modes came out at 0.3 to 4 times the measured value."}, "notes": ["The crystal is taken as perfectly ordered, and any mixing of its elements on one kind of site, as in a solid solution, would usually lower the conductivity, and greatly if their masses differ widely.", "An element's sites are numbered in the order in which the structure lists them.", "Wavevectors q are in the reciprocal axes of the conventional cell.", "The remaining notes are on the crystal's structure and ground state.", "The gap in r²SCAN is typically 20 to 30% too narrow, by our tests."], "caution": "Some of these results are doubtful; see the notes after them.", "values": {"conductivity_W_per_m_K": null}, "structure": {"cell": {"a": 4.848, "b": 8.741, "c": 12.287}, "sites": [["Li", "4a", 0.0856, 0.1457, 0.1031], ["Li", "4a", 0.1697, 0.208, 0.5706], ["B", "4a", 0.0181, 0.921, 0.2689], ["B", "4a", 0.0877, 0.1809, 0.3401], ["B", "4a", 0.0934, 0.4684, 0.0381], ["O", "4a", 0.0296, 0.626, 0.0582], ["O", "4a", 0.0441, 0.3662, 0.1293], ["O", "4a", 0.0445, 0.8271, 0.1812], ["O", "4a", 0.0584, 0.0736, 0.2511], ["F", "4a", 0.0651, 0.9163, 0.5537], ["F", "4a", 0.126, 0.5477, 0.5046], ["F", "4a", 0.1208, 0.7915, 0.854]], "relaxed_in": "r²SCAN", "starting_structure": "a calculated one from the Materials Project"}, "ground_state": {"method": "r²SCAN", "program": "dft", "energy_above_hull_meV_per_atom": 0, "magnetic_order": "none"}, "notes_on_the_results": {"notes": ["The conductivity isn't settled, since the calculation gives its phonons a mean width of 13.6% of their frequencies, which is too wide for the method, whose limit is 8%. That width may be the method's error, since the crystal has stiff bonds, with phonons up to 1489 cm⁻¹, and where such bonds swing, as in a molecular ion, this method can overstate four-phonon scattering. Without four-phonon scattering, whose calculated rates are unsure once they are so high, the mean width would be 5.4%. The fitted force constants give no imaginary phonon.", "The solution itself came to 1.26 W/(m K), as a mean over directions. That and the figures below may be far off, and count as no values. In our tests, crystals that were too anharmonic mostly came out at 0.4 to 0.9 times their measured conductivities, but CuI at 4 times. The force constants were fitted to the forces in 70 randomly displaced supercells, with Born charges found by perturbation theory with r²SCAN.", "By direction, the solution came to 0.84 W/(m K) along a, 1.78 along b and 1.16 along c.", "The heat capacity is 3.16 MJ/(m³ K). In displacements as large as classical thermal motion's, the cubic forces are 18% of the harmonic ones. The strongest bonds set that figure, which says little of a loosely held atom. Over all the modes, most of which carry little heat, the phonons' widths are on average 13.6% of their frequencies, and would be 5.4% without four-phonon scattering. Four-phonon collisions make 37% of the scattering of those that carry the heat.", "Half of the heat is carried by phonons below 77 cm⁻¹, and nine tenths below 664, in a spectrum that reaches 1489 and whose widest gap runs from 1237 to 1351. Half is carried by free paths of over 1.1 nm, in modes that hold 1.5% of the heat capacity. Half is carried by phonons that are faster than 2.2 km/s, and half by those that live longer than 0.42 ps. These medians follow whichever modes still carry the heat, so more scattering can raise them. Those figures are of the mean over directions. In the worst one, half of the heat is carried by modes that hold 0.21% of the heat capacity, and the carriers' velocities have a median component that way of 1.7 km/s, and their lifetimes a median of 1.7 ps. In the best, those are 2.5%, 1.9 km/s and 0.31 ps.", "By frequency, in steps of 100 cm⁻¹ from zero, the shares of the heat are 51, 11, 5, 6, 3, 1, 13, 1, 1 and 3%, with 5% above 1000. By branch, counted from the lowest at each wavevector, the first 6 carry 23, 18, 4, 3, 1 and 1%, and the other 138 together 50%.", "These are the 8 modes with the largest shares of the heat on this mesh of 105 wavevectors, each with its number of equivalent wavevectors, its frequency, speed and lifetime, and their joint share: branch 1 at q = (1/7, 1/5, 1/3), ×8, 38 cm⁻¹, 2.3 km/s, 3.0 ps, 4.1%; branch 2 at q = (1/7, 0, 0), ×2, 24 cm⁻¹, 2.6 km/s, 6.2 ps, 4.1%; branch 1 at q = (1/7, 0, 0), ×2, 19 cm⁻¹, 2.0 km/s, 8.4 ps, 3.2%; branch 1 at q = (1/7, 0, 1/3), ×4, 34 cm⁻¹, 2.4 km/s, 3.5 ps, 3.1%; branch 2 at q = (1/7, 0, 1/3), ×4, 38 cm⁻¹, 2.8 km/s, 2.4 ps, 2.9%; branch 1 at q = (0, 1/5, 1/3), ×4, 27 cm⁻¹, 1.9 km/s, 5.2 ps, 2.7%; branch 1 at q = (0, 0, 1/3), ×2, 23 cm⁻¹, 2.4 km/s, 4.2 ps, 2.2%; branch 2 at q = (0, 0, 1/3), ×2, 33 cm⁻¹, 3.1 km/s, 2.5 ps, 2.1%. The modes nearest Γ also stand for the longer waves that the mesh misses, so their shares, and those of the lowest frequencies, depend on the mesh. The four-phonon rates are sampled at random, so the lifetime and share of a mode that is scattered mostly that way can be far off.", "It would be 24% higher without four-phonon scattering, 2% higher with one isotope of each element, and the same by relaxation times, which treat every collision as resisting the flow. Tunnelling between modes gives 73% of it, or 0.91 W/(m K), which is left out of the shares of the heat above. Our own correction for the longest sound waves, which phono3py's mesh samples poorly, gives 4% of the conductivity. In grains of 100 nm, whose walls scatter every phonon, it is 1.24 W/(m K), or 98% as much. That includes 0.91 W/(m K) of tunnelling, which was calculated again with the walls' scattering added to the modes' widths. Of the heat in those grains, tunnelling aside, half is carried below 113 cm⁻¹ and nine tenths below 675, and the lowest three branches carry 43%. With tunnelling, the conductivity within such a grain is 0.81 W/(m K) along a, 1.77 along b and 1.14 along c. Tunnelling isn't calculated again for the mean values without four-phonon scattering and with one isotope of each element, but is held at 0.91 W/(m K).", "By the fitted force constants, the lowest optical mode at Γ is 52 cm⁻¹, moving the atoms mostly along a, with 47% of its kinetic energy on F (18% on F3 and 16% on F2), 32% on O (18% on O1) and 13% on B; and the lowest mode of the waves that double the cell, at q = (0, 0, 1/2), is 33 cm⁻¹, moving the atoms mostly along a, with 43% of its kinetic energy on F (17% on F1 and 16% on F2), 33% on O and 17% on B. Under 40 cm⁻¹ the fit can be off by tens of cm⁻¹, and can hide a weak instability. A mode can be low because its atoms are heavy, so these shares needn't show which atom is held most loosely.", "At 600 K its phonons are strongly damped. Heat then also shifts their frequencies, which is left out, and can change the value by a third or more. The widths and the four-phonon share may be too high, and the conductivity too low, since the crystal has stiff bonds, with phonons up to 1489 cm⁻¹, and where such bonds swing, as in a molecular ion, this method can overstate four-phonon scattering.", "A separate calculation of its harmonic spectrum, by frozen waves, found no imaginary mode at its own wavevectors."]}, "run_times": {"this_property": ["Drawing of randomly displaced supercells: 9 s on 4 vCPUs (AMD EPYC).", "r²SCAN single point, 74 runs: from 8 s (144 atoms, 2 k-points) to 38 s (240 atoms, 4 k-points) on 16 vCPUs, summing to 20 min.", "r²SCAN DFPT permittivity and Born charges with their ground state (48 atoms, 24 k-points, further k-points of its own for the field's response): 29 s on 16 vCPUs (AMD EPYC).", "phono3py and FourPhonon, phonon Boltzmann transport with three-phonon scattering and randomly sampled four-phonon processes, after a fit of force constants to given forces (48 atoms, 105 three-phonon q-points): 23 min on 16 vCPUs (Intel Xeon).", "Together these used 12 vCPU-hours."]}}